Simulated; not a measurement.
{"formula": "MgCd7Te8", "space_group": "F-43m", "property": "point defect", "of": {"defect": "Fe on Mg's site"}, "method": {"name": "HSE06 supercell at one k-point, with the atoms held where r²SCAN+rVV10 left them after a search in PBEsol, and corrected for its size", "program": "VASP 6.6.1, with our DFT code for the band gap and the permittivities, and pydefect 0.10.1 for the correction", "known_error": "Twelve levels of V to Ni in five semiconductors, none an oxide or halide, lay 0.2 eV too near the valence band on average and up to 0.75."}, "notes": ["Charges from +2 to −2 were calculated, in a supercell of 64 atoms whose images lie 13.0 Å apart. There, at one mean-value k-point, away from Γ, VASP relaxed 22 defect structures with PBEsol, and then, with r²SCAN+rVV10, the best at each charge that the defect held. A relaxation stops, often at its first step in the second functional, once it is predicted to gain under 4 meV more in the first or 8 meV in the second, and that gain is counted. One that runs out of steps may have up to 50 meV left. The size correction (after Kumagai and Oba) uses a static permittivity of 9.9.", "Where Fe has a partly filled d or f shell, its levels are less sure, since its structures and spins are r²SCAN's, and a hybrid too can misplace such a shell.", "An electron that might trap itself beside it wasn't sought. Only the nearest neighbours are listed, so longer bonds may be left out.", "The remaining notes are on the crystal's structure and ground state.", "The gap in r²SCAN+rVV10 is typically 20 to 30% too narrow, by our tests.", "With spin–orbit coupling a gap in r²SCAN+rVV10 is usually too narrow, so it needn't be nearer the real one than the gap without."], "caution": "The crystal's structure or ground state is in some doubt; see the notes after the results.", "structure": {"cell": {"a": 13.013}, "sites": [["Mg", "4a", 0, 0, 0], ["Cd", "4b", 0.5, 0.5, 0.5], ["Cd", "24g", 0.0007, 0.25, 0.25], ["Te", "16e", 0.1236, 0.1236, 0.1236], ["Te", "16e", 0.625, 0.625, 0.625]], "relaxed_in": "r²SCAN+rVV10", "starting_structure": "an ordered model of a disordered alloy, made by putting other elements into a structure from the Materials Project or the Crystallography Open Database and relaxing it with the learned potential PET-OMat"}, "values": {"host_band_gap_eV": 1.76, "stable_charges": [0], "transition_levels": []}, "ground_state": {"method": "r²SCAN+rVV10", "program": "our DFT code", "energy_above_hull_meV_per_atom": 1, "magnetic_order": "none"}, "notes_on_the_results": {"notes": ["VASP then ran HSE06 on three of the defect's structures and on the perfect cell, with the atoms held. Those are the states that were stable in r²SCAN or might become so, and the hybrid hasn't tested any other charge. The valence-band top is the perfect cell's highest level, moved by r²SCAN's step from its k-point to the true top, and the gap of 1.8 eV is HSE06's by our DFT code. These values leave out spin–orbit coupling, which narrows the ground state's gap by 0.26 eV.", "The defect is neutral at every Fermi level, with no level found in the gap. No positive state was found to be stable in the gap (though the crossing (+1/0) lies only 0.02 eV inside the valence band). No negative state was found to be stable in the gap (though the crossing (0/−1) lies only 0.24 eV inside the conduction band).", "Counting from the valence-band top, the study from r²SCAN+rVV10's energies, in the same gap, has (+1/0) at 0.48 eV; (0/−1) at 1.69 eV.", "At a charge of 0, with four unpaired electrons and 97% of the atoms' spin on one Fe, it has 4 Te at 2.66 Å, where Mg had 4 Te at 2.79 Å.", "The remaining notes are on the crystal's structure and ground state.", "The ground state's band edges weren't searched for again with spin–orbit coupling, so its gap with that may be too wide."]}, "run_times": {"this_property": ["Our DFT code, r²SCAN single point, 2 runs (16 atoms): 9 s (16 k-points) and 15 s (4×4×4 k-mesh) on 4 vCPUs (AMD EPYC).", "Our DFT code, r²SCAN single point with band energies, 3 runs (16 atoms): from 10 s (16 k-points, bands at 2 k-points) to 31 s (16 k-points, bands at 22 k-points) on 4 vCPUs, summing to 62 s.", "Our DFT code, HSE06 single point (16 atoms, 3×3×3 k-mesh): 90 s on 16 vCPUs (AMD EPYC).", "Our DFT code, r²SCAN DFPT Γ-point phonons, permittivity and Born charges with their ground state (16 atoms, 4×4×4 k-mesh, 4×4×4 k-mesh for the density and further k-points of its own for the field's response): 2.1 min on 16 vCPUs (AMD EPYC).", "pydefect, finite-size charge corrections, 26 runs: 1 to 3 s each on 4 vCPUs (AMD EPYC), summing to 64 s.", "Its runs, timed or not, include those on the perfect crystal, and the semilocal search for the defect's structures."]}}